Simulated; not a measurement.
{"formula": "CaPt2Cu3", "space_group": "P6/mmm", "property": "orbital make-up of the electronic states", "method": {"name": "r²SCAN, with Löwdin's projections of the states", "program": "our DFT code", "known_error": "In our tests on 61 crystals, our DFT code and VASP agreed within 0.05 eV on a centre and 1 point on a share nine times in ten, but another choice of orbitals often changes a share by 10 to 60% of itself, and typically moves a centre by 0.1 eV, or by 0.3 for an early metal's d and 0.7 for a metal's p."}, "notes": ["Our DFT code projects the states on free atoms' orbitals, made orthogonal by Löwdin's method, and our own script averages over energy, so counts and shares are approximate.", "A shell's centre is the mean energy of the middle 80% of its filled states, over all its element's atoms, and its marks are the means around their 10% and 90% points. Its count includes its share of the bonds, so a formally empty shell has one too.", "Energies are from the Fermi level, and states are counted down to −12 eV. A shell may have gaps between its marks, so its centre is a mean and needn't be a level. Weight in a distant band can pull a mark far out, and the centre too.", "Densities of states are of both spins, and are converged to about 5%, except beside narrow peaks and in dips. Those at the Fermi level are averaged over about 0.1 eV, so beside a steep edge they take in its tail.", "The empty d shell of Ca is projected on for the shares, and not for the counts.", "The d shell of Ca is wide enough to take in part of the neighbours' states, so its weight at the Fermi level can be too high.", "These states are calculated without spin–orbit coupling, which would split Pt 5d."], "caution": "Some of these results are doubtful; see the notes after them.", "values": {"filled_shells": {"Pt 5d": {"electrons_per_atom": 9.3, "centre_eV": -2.88, "lower_mark_eV": -4.8, "upper_mark_eV": -0.8}, "Cu 3d": {"electrons_per_atom": 9.8, "centre_eV": -2.64, "lower_mark_eV": -4.2, "upper_mark_eV": -1.3}}, "states_at_the_fermi_level_per_eV_per_atom": 0.34, "mean_states_per_eV_per_atom_in_ranges_from_the_fermi_level": {"−1.5 to 0 eV": 1.19, "−0.3 to 0 eV": 0.36, "0 to 0.3 eV": 0.32, "0 to 1.5 eV": 0.3}, "shares_at_the_fermi_level_percent": {"Pt 5d": 27, "Cu 3d": 17, "Ca 3d": 10, "the rest": 46}, "states_at_the_fermi_level_per_eV_per_atom_of_its_element": {"Ca 3d": 0.2, "Pt 5d": 0.27, "Cu 3d": 0.12}}, "structure": {"cell": {"a": 5.143, "c": 4.202}, "sites": [["Ca", "1a", 0, 0, 0], ["Pt", "2c", "1/3", "2/3", 0], ["Cu", "3g", 0.5, 0, 0.5]], "relaxed_in": "r²SCAN", "starting_structure": "a calculated one from the Open Quantum Materials Database"}, "ground_state": {"method": "r²SCAN", "program": "our DFT code", "energy_above_hull_meV_per_atom": 75, "magnetic_order": "none"}, "notes_on_the_results": {"notes": ["Within 1.5 eV of the Fermi level the density of states, per eV and atom and averaged over about 0.1 eV, is highest (3.07) at −1.40 eV. It stays above half of that from −1.63 to −1.18 eV, which reaches beyond those 1.5 eV. Within 1.5 eV of the Fermi level it is lowest (0.24) at +0.55 eV.", "The rest of the states lies in shells that aren't named, such as most elements' outer s, or in no orbital, as between the atoms. At the Fermi level it is so large that the named shells are a poor description. Most metals' empty p shells aren't projected on, so their neighbours' counts and shares take in part of that weight."]}, "run_times": {"this_property": ["Our DFT code, r²SCAN single point with density of states, 2 runs (6 atoms, 576 k-points, 3,600-point k-mesh for the density of states): 27 to 28 s each on 4 vCPUs (AMD EPYC).", "Of these, the runs added for the analysis of the shells (methods run: r²SCAN) used 1.9 vCPU-minutes.", "Of these, the runs added for the analysis of the Fermi level (methods run: r²SCAN) used 1.8 vCPU-minutes.", "A calculation may also rest on runs that weren't added for it."]}}